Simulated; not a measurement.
{"formula": "NbRu", "space_group": "P4/mmm", "property": "vacancy", "of": {"defect": "Ru vacancy", "charge": 0}, "method": {"name": "r²SCAN supercell, relaxed in a fixed cell", "program": "dft", "known_error": "In 25 pure metals the vacancy's energy was 0.3 eV from the measured one on average and up to 1.1 eV off; no alloy or metallic compound was checked, and of magnetic compounds only two oxides, whose O vacancies were 0.3 and 0.9 eV too high."}, "notes": ["The remaining notes are on the crystal's structure and ground state.", "A real form can lie above another if it is made at high pressure or temperature. DFT can also misrank two forms, as r²SCAN puts rutile above anatase, and hcp Co above bcc."], "caution": "The crystal's structure or ground state is in some doubt; see the notes after the results.", "values": {"formation_energy_with_its_atom_put_in_its_element_eV": null, "element_as": null, "change_of_net_moment_muB": null}, "structure": {"cell": {"a": 3.051, "c": 3.39}, "sites": [["Nb", "1a", 0, 0, 0], ["Ru", "1d", 0.5, 0.5, 0.5]], "relaxed_in": "r²SCAN", "starting_structure": "a calculated one from the Materials Project"}, "ground_state": {"method": "r²SCAN", "program": "dft", "energy_above_hull_meV_per_atom": 80, "magnetic_order": "none"}, "notes_on_the_results": {"notes": ["Its energy isn't settled. The crystal itself has a lower form, into which the defect lets it relax. With the atom put back, the supercell of 48 atoms relaxes to 63 meV per atom under the crystal, or 3.04 eV in all. There Ru has moved furthest, by 0.32 Å, and to within 0.1 Å the space group is P-1. In a supercell of 48 atoms that repeats every 9.3 Å, the calculation gave 1.69 eV for the vacancy, against hcp Ru (space group P6_3/mmc). The vacancy is set against the supercell relaxed without it, which lies 3.04 eV under the undistorted crystal. A lone vacancy's energy in this crystal may be very different, so nothing here counts as a value. A learned potential (PET-OMat) finds the crystal itself ready to distort, as DFT does, so DFT started from the undistorted crystal. Other minima weren't looked for, and one may be lower.", "The remaining notes are on the crystal's structure and ground state.", "The crystal lies 80 meV per atom above another structure of this formula, one built by analogy with a form of Nb₅VRu₆, in space group Immm."]}, "run_times": {"this_property": ["The learned potential PET-OMat, relaxations of a supercell with a vacancy (47 atoms, 1 defect position): 23 s on 16 vCPUs (AMD EPYC).", "r²SCAN relaxation in a fixed cell, 2 runs (3×3×3 k-mesh): 6.5 min (48 atoms, 7 steps) and 14 min (47 atoms, 13 steps) on 16 vCPUs (Intel Xeon).", "r²SCAN single point, 4 runs: from 2.4 min (47 atoms, 3×3×3 k-mesh, spin-polarised) to 12 min (48 atoms, 210 k-points) on 16 vCPUs, summing to 26 min.", "r²SCAN single point, 2 runs (2 atoms): 3 s (648 k-points) and 32 s (5,040 k-points) on 4 vCPUs (AMD EPYC).", "Together these used 13 vCPU-hours.", "Its runs, timed or not, include those on the perfect crystal, but not any shared ones behind its element's energy."]}}